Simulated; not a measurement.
{"formula": "MgIr2O6", "space_group": "P4_2/mnm", "property": "phonon spectrum", "method": {"name": "harmonic phonons by finite displacements in r²SCAN", "program": "The DFT code for the forces and phonopy 4.13 for the interpolation, with our own scripts for the force constants and sums", "known_error": "In our tests on crystals that r²SCAN makes magnetic metals, the highest optical frequency at Γ, without any longitudinal shift, was typically 4% from the measured one and at worst 19% (12 crystals), but it gave a stable ferromagnet (hcp Co) a large imaginary mode in two programs."}, "notes": ["The force constants are from frozen waves at 8 distinct wavevectors, on a superlattice that is at least 12 Å across.", "The electrons are smeared by 0.15 eV, which weakens any anomaly that comes from the Fermi surface.", "The sums over the modes are given whether or not the crystal survives to each temperature, and leave out anharmonicity, thermal expansion, the electrons' part and the spins' part.", "The k-points can move a metal's low modes far: in our tests a denser mesh raised one by half in one metal, and made a large imaginary one real in another.", "The spectrum is that of this magnetic state, and weak moments that the real metal lacks could hide an instability.", "An instability that the Fermi surface causes between the calculated wavevectors could be missed, as could a weak one to a uniform strain.", "The Debye temperature is that of a Debye spectrum with the same mean frequency, and can lie far from the usual one, which rests on the sound waves.", "The dispersion's lines are in the reciprocal axes of the conventional cell, and run from Γ up to the wave that doubles the primitive cell. A point with * is interpolated, which is least sure for the lowest branches, and can make a real mode imaginary.", "The values leave out spin–orbit coupling.", "The remaining notes are on the crystal's structure and ground state.", "Without a U, r²SCAN can turn an insulating oxide or halide with moments into a metal.", "The magnetic orders were compared without spin–orbit coupling, which is strong on Ir, and can change which is lowest.", "r²SCAN can give a metal moments that are too large, or that the real one lacks, and can choose the wrong order."], "caution": "Some of these results are doubtful; see the notes after them.", "values": {"has_imaginary_modes": false, "highest_frequency_cm-1": 747, "optical_frequencies_at_gamma_cm-1": [106, 106, 153, 166, 166, 171, 215, 222, 222, 235, 272, 294, 294, 320, 324, 324, 337, 337, 356, 356, 359, 367, 367, 369, 378, 401, 412, 502, 502, 510, 525, 525, 532, 544, 544, 548, 585, 588, 623, 630, 630, 641, 641, 652, 665, 665, 672, 680, 700, 735, 747], "frequencies_at_zone_boundary_cm-1": {"Z": [61, 61, 65, 65, 121, 121, 193, 193, 197, 197, 203, 203, 234, 234, 294, 294, 322, 322, 334, 334, 343, 343, 359, 359, 365, 365, 384, 384, 407, 407, 495, 495, 524, 524, 532, 532, 548, 548, 558, 558, 614, 614, 632, 632, 647, 647, 656, 656, 657, 657, 697, 697, 740, 740], "M": [84, 84, 127, 127, 130, 130, 147, 147, 187, 187, 246, 246, 260, 260, 296, 296, 314, 314, 316, 316, 331, 331, 352, 352, 358, 358, 373, 373, 408, 408, 508, 508, 539, 539, 547, 547, 550, 550, 554, 554, 588, 588, 637, 637, 647, 647, 664, 664, 696, 696, 700, 700, 712, 712], "A": [97, 97, 104, 104, 147, 147, 168, 168, 179, 179, 224, 224, 261, 261, 294, 294, 311, 311, 320, 320, 324, 324, 328, 328, 381, 381, 394, 394, 396, 396, 511, 511, 536, 536, 544, 544, 548, 548, 564, 564, 592, 592, 638, 638, 647, 647, 659, 659, 692, 692, 707, 707, 709, 709], "R": [109, 109, 143, 143, 150, 150, 173, 173, 185, 185, 202, 202, 267, 267, 297, 297, 304, 304, 314, 314, 329, 329, 357, 357, 379, 379, 393, 393, 395, 395, 488, 488, 519, 519, 554, 554, 568, 568, 571, 571, 583, 583, 635, 635, 637, 637, 650, 650, 697, 697, 710, 710, 719, 719], "X": [114, 114, 143, 143, 151, 151, 152, 152, 179, 179, 222, 222, 263, 263, 305, 305, 307, 307, 310, 310, 332, 332, 361, 361, 375, 375, 383, 383, 401, 401, 492, 492, 516, 516, 552, 552, 566, 566, 570, 570, 580, 580, 636, 636, 642, 642, 644, 644, 692, 692, 715, 715, 719, 719]}, "dispersion_cm-1": {"(ζ, 0, 0)": {"ζ = 0": [0, 0, 0, 106, 106, 153, 166, 166, 171, 215, 222, 222, 235, 272, 294, 294, 320, 324, 324, 337, 337, 356, 356, 359, 367, 367, 369, 378, 401, 412, 502, 502, 510, 525, 525, 531, 544, 544, 548, 585, 588, 623, 630, 630, 641, 641, 652, 665, 665, 672, 680, 700, 735, 747], "ζ = 1/4*": [61, 85, 97, 119, 126, 156, 157, 157, 198, 206, 208, 227, 244, 264, 282, 305, 312, 315, 326, 333, 334, 342, 360, 361, 362, 377, 378, 384, 392, 409, 497, 499, 509, 521, 529, 546, 546, 558, 562, 582, 585, 605, 634, 638, 639, 643, 651, 656, 674, 684, 690, 696, 732, 740], "ζ = 1/2": [114, 114, 143, 143, 151, 151, 152, 152, 179, 179, 222, 222, 263, 263, 305, 305, 307, 307, 310, 310, 332, 332, 361, 361, 375, 375, 383, 383, 401, 401, 492, 492, 516, 516, 552, 552, 566, 566, 570, 570, 580, 580, 636, 636, 642, 642, 644, 644, 692, 692, 715, 715, 719, 719]}, "(ζ, ζ, 0)": {"ζ = 0": [0, 0, 0, 106, 106, 153, 166, 166, 171, 215, 222, 222, 235, 272, 294, 294, 320, 324, 324, 337, 337, 356, 356, 359, 367, 367, 369, 378, 401, 412, 502, 502, 510, 525, 525, 531, 544, 544, 548, 585, 588, 623, 630, 630, 641, 641, 652, 665, 665, 672, 680, 700, 735, 747], "ζ = 1/4": [55, 84, 117, 141, 146, 149, 152, 158, 185, 196, 221, 227, 245, 267, 281, 291, 313, 318, 319, 335, 339, 340, 355, 357, 367, 372, 382, 383, 389, 409, 495, 507, 511, 536, 537, 537, 547, 556, 562, 579, 582, 600, 632, 640, 643, 644, 646, 664, 682, 690, 693, 694, 727, 732], "ζ = 1/2": [84, 84, 127, 127, 130, 130, 147, 147, 187, 187, 246, 246, 260, 260, 296, 296, 314, 314, 316, 316, 331, 331, 352, 352, 358, 358, 373, 373, 408, 408, 508, 508, 539, 539, 547, 547, 550, 550, 554, 554, 588, 588, 637, 637, 647, 647, 664, 664, 696, 696, 700, 700, 712, 712]}, "(0, 0, ζ)": {"ζ = 0": [0, 0, 0, 106, 106, 153, 166, 166, 171, 215, 222, 222, 235, 272, 294, 294, 320, 324, 324, 337, 337, 356, 356, 359, 367, 367, 369, 378, 401, 412, 502, 502, 510, 525, 525, 531, 544, 544, 548, 585, 588, 623, 630, 630, 641, 641, 652, 665, 665, 672, 680, 700, 735, 747], "ζ = 1/4*": [31, 31, 64, 92, 92, 161, 165, 178, 178, 216, 216, 216, 222, 260, 294, 294, 323, 323, 328, 335, 335, 355, 358, 358, 366, 366, 375, 382, 403, 411, 498, 498, 516, 529, 529, 529, 546, 546, 550, 571, 603, 620, 632, 632, 643, 643, 653, 662, 662, 664, 688, 700, 736, 745], "ζ = 1/2": [61, 61, 65, 65, 121, 121, 193, 193, 197, 197, 203, 203, 234, 234, 294, 294, 322, 322, 334, 334, 343, 343, 359, 359, 365, 365, 384, 384, 407, 407, 495, 495, 524, 524, 532, 532, 548, 548, 558, 558, 614, 614, 632, 632, 647, 647, 656, 656, 657, 657, 697, 697, 740, 740]}}, "density_of_states": {"bin_width_cm-1": 40, "percent_of_modes": [0, 1, 4, 6, 6, 5, 3, 7, 10, 10, 2, 0, 5, 9, 7, 5, 8, 8, 3]}, "mean_frequency_cm-1": 418, "mean_frequency_by_element_cm-1": {"Mg": 354, "Ir": 203, "O": 500}, "debye_temperature_of_the_mean_frequency_K": 801, "widest_gap_cm-1": 76, "branch_groups": [{"branches": 30, "range_cm-1": [0, 412], "kinetic_energy_percent": {"O": 44, "Ir": 38, "Mg": 18}}, {"branches": 12, "range_cm-1": [488, 623], "kinetic_energy_percent": {"O": 93}}, {"branches": 12, "range_cm-1": [630, 747], "kinetic_energy_percent": {"O": 96}}], "zero_point_energy_meV_per_atom": 77.7, "vibrational_free_energy_meV_per_atom": {"50 K": 78, "100 K": 77, "200 K": 70, "298 K": 58, "600 K": -14, "1000 K": -164}, "vibrational_entropy_J_per_K_mol_atoms": {"50 K": 0.7, "100 K": 3.0, "200 K": 9.2, "298 K": 15.4, "600 K": 29.7, "1000 K": 41.7}, "isochoric_heat_capacity_J_per_K_mol_atoms": {"50 K": 1.7, "100 K": 5.6, "200 K": 13.0, "298 K": 17.6, "600 K": 22.6, "1000 K": 24.1}, "isochoric_specific_heat_at_298_K_J_per_g_K": 0.314, "mean_on_site_force_constant_N_per_m": {"Mg": 194, "Ir": 637, "O": 261}, "rms_displacement_along_one_axis_at_298_K_Å": {"Mg": 0.065, "Ir": 0.047, "O": 0.068}, "rms_displacement_along_one_axis_at_0_K_Å": {"Mg": 0.047, "Ir": 0.024, "O": 0.05}, "rms_displacement_by_axis_at_298_K_Å": {"Mg": {"c": 0.06, "perpendicular to c": 0.068}, "Ir": {"c": 0.044, "perpendicular to c": 0.049}, "O": {"c": 0.06, "perpendicular to c": 0.071}}}, "structure": {"cell": {"a": 4.519, "c": 9.289}, "sites": [["Mg", "2a", 0, 0, 0], ["Ir", "4e", 0, 0, 0.3318], ["O", "4f", 0.3137, 0.3137, 0], ["O", "8j", 0.3008, 0.3008, 0.3306]], "relaxed_in": "r²SCAN", "starting_structure": "a guess, made by putting other elements into another crystal's structure, and relaxing or resizing it with learned potentials"}, "ground_state": {"method": "r²SCAN", "program": "dft", "energy_above_hull_meV_per_atom": 0, "magnetic_order": "antiferromagnetic"}, "notes_on_the_results": {"notes": ["The zone's boundary is listed only where a wave doubles the cell. The softest mode there has 78% of its kinetic energy on Ir and 18% on O, and moves the atoms mostly perpendicular to c.", "It's calculated as a metal, without LO–TO splitting, so if the real crystal has a gap, the top of each band of modes may be too low.", "The forces are those of its calculated antiferromagnetic order at 0 K.", "The remaining notes are on the crystal's structure and ground state.", "Spin–orbit coupling takes the ground state's density of states at the Fermi level from 0.22 to 0.16 per eV per atom.", "By the formula's charges, its Ir has four 5d electrons, and in an octahedron spin–orbit coupling usually leaves such an ion with no moment (J = 0). So the real crystal may well have no moments on Ir, and no order of them. In our tests K₂OsBr₆ and Ba₂YIrO₆ kept their moments even with the coupling, though both are really non-magnetic (Warzanowski et al., doi:10.1103/PhysRevB.108.125120, 2023; and Hammerath et al., arXiv:1707.06027, 2017).", "Spin–orbit coupling takes the ground state's largest spin moment from 0.38 to 0.14 μB."]}, "run_times": {"this_property": ["r²SCAN single point, 60 runs (spin-polarised): from 49 s (18 atoms, 512 k-points) to 17 min (72 atoms, 128 k-points) on 16 vCPUs (Intel Xeon), summing to 6.5 h.", "phonopy, phonon spectrum and thermal properties from given force constants (18 atoms): 2 s on 4 vCPUs (AMD EPYC).", "phonopy, phonon density of states from given force constants (18 atoms): 2 s on 4 vCPUs (AMD EPYC).", "phonopy, phonon dispersion from given force constants (18 atoms): 1 s on 4 vCPUs (AMD EPYC).", "Together these used 104 vCPU-hours."]}}